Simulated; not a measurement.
{"formula": "La3Ag2Ga", "space_group": "P4/mmm", "property": "barrier to an atom's migration", "of": {"atom": "La", "mechanism": "vacancy", "path": "the easiest"}, "method": {"name": "r²SCAN in a supercell, on paths from nudged elastic bands in the learned potential PET-OMat", "program": "The DFT code, with UPET 0.3.1 and ASE 3.30 for the paths", "known_error": "For vacancies in eight pure metals in our tests, plain r²SCAN missed measured barriers by 0.12 eV on average."}, "notes": ["The barrier is the least energy, above the lowest form of one isolated vacancy, at which the hops that were found join into an endless path. The energy to make the vacancy, its binding to other defects, and zero-point motion are left out.", "The supercell has 54 atoms and repeats every 11.4 Å, with the crystal's lattice held. The vacancy is neutral, since the crystal is a metal.", "The potential's own figures come from structures that the learned potential PET-OMat relaxed and DFT didn't. The potential was trained on PBE.", "Only hops between La's own sites were tried, though in an alloy a path through another element's may be lower.", "Within one search, any second potential only recalculates the energies, with no atom moved, and its figures aren't given here.", "An element's sites are numbered in the order in which the structure lists them.", "The search follows a limited number of forms and hops, and can miss a lower path.", "Fixed settings of the search for hops, unless a run says otherwise: BFGS relaxes the defect's forms to 0.015 eV/Å or for 150 steps, whichever comes first. Each hop is first relaxed halfway along, in up to 5 of the roomiest ways past the atoms in between. Only hops that may bear on a barrier, and a few more, get a band, by one of those ways. Another way gets one only if its middle lies below that band's top, so a lower way can be missed. A band starts with 5 to 9 images between its ends, and has springs of 1 eV/Å² and the improved tangent. FIRE moves it to 0.3 eV/Å or for 25 steps, and then, with its top image climbing and looser limits for the others, to 0.04 eV/Å or for 80 steps. A band that passes a resting place is split there. A top image that hasn't settled is then moved on its own, by BFGS. A hop is given up if its ends relax to other places, if over 0.12 eV/Å is left on its top image, or if an atom jumps over 2.2 Å between images. In a larger cell BFGS relaxes each form and saddle to 0.01 eV/Å or for 110 steps, with a saddle kept from moving along its unstable mode, or along its band if none is found. It counts as lost there if its fastest atom's distance to one of its 4 nearest neighbours changes by over 0.3 Å. Any band still running 120 minutes into the search is stopped, and so is any relaxation at 180 minutes.", "Fixed settings of the denser bands in PET-OMat: up to 12 hops that still have no saddle, and may decide the easiest path or the barrier that was asked for, get such bands from two starts, and keep the lower. Those have 7 to 35 images between their ends, whatever number the run has set, and springs of 5 eV/Å². FIRE moves them whole for up to 250 steps, and only then do their top images climb, by BFGS. They are given up 220 minutes into the search, and in this potential the search's other two limits on time are 180 minutes longer than usual.", "Fixed settings of DFT's correction of a hop: it takes up to 10 quasi-Newton steps, which start from the potential's force constants and move no atom over 0.2 Å. They end once the next is predicted to change the energy by under 0.02 eV, or 0.06 after the last that is allowed, and that change is added. A saddle whose first forces reach 0.15 eV/Å (rms) is also tested by a step off it, if any step is left."], "caution": "Some of these results are doubtful; see the notes after them.", "structure": {"cell": {"a": 3.793, "c": 11.445}, "sites": [["La", "1a", 0, 0, 0], ["La", "2g", 0, 0, 0.3391], ["Ag", "2h", 0.5, 0.5, 0.1659], ["Ga", "1d", 0.5, 0.5, 0.5]], "relaxed_in": "r²SCAN", "starting_structure": "a calculated one from the Alexandria database"}, "values": {"barrier_eV": 0.06, "path_crosses_the_crystal": "in the ab plane", "hops_calculated_in_DFT": [{"between": "La1 and La1", "length_Å": 3.79, "direction": "along a", "saddle_above_the_lowest_form_eV": 0.06}], "neighbours_of_the_moving_atom": {"at_the_limiting_saddle": "4 Ag at 3.12 Å, 8 more Ag at 3.96 to 4.03 Å and 8 La at 4.21 to 4.42 Å", "nearest_other_atom_there": "La at 5.67 Å", "nearest_Ag_there_had_they_not_moved": "2.68 Å", "nearest_Ag_when_it_is_on_its_lattice_site": "8 at 3.29 Å"}, "by_the_learned_potential_alone": {"barrier_without_size_correction_eV": null, "energies_along_the_limiting_hop_without_size_correction_eV": [0.01, 0.09, 0.22, 0.33, 0.38, 0.33, 0.21, 0.09, 0.01], "limiting_hop_bows_by_Å": 0.0}}, "ground_state": {"method": "r²SCAN", "program": "dft", "energy_above_hull_meV_per_atom": 20, "magnetic_order": "ferromagnetic", "kind_of_order_is_decided_in_this_method": false}, "notes_on_the_results": {"notes": ["As the potential relaxes it in this supercell, without DFT, the vacancy is lowest at La1. It is 0.32 eV higher at La2.", "The barrier isn't corrected for the strain between the defect and its periodic copies, which is often worth 0.1 eV. The potential's correction, from a cell of 216 atoms (19.8 Å), wasn't applied, since the potential misses r²SCAN's energy for a form or saddle here by over 0.2 eV. With the larger cell's energies, the potential's own barrier would go from 0.38 to 0.60 eV. No elastic band was run there, and its forms and saddles were only relaxed again, so one of them may have turned into another.", "The supercell's net moment is 2.5 μB with the vacancy at rest, and 0.0 at the saddle. Each was started from one pattern of spins, and other states of the spins or orbitals, which weren't searched, could shift the barrier.", "On the potential's vacancy and saddle, r²SCAN found forces of 0.06 eV/Å (rms). Relaxing them in r²SCAN moved atoms by up to 0.07 Å. That took 1 step for the vacancy and 1 step for the saddle.", "Of 8 candidate hops, the potential has a finished band for 4. With no correction for the cell's size, it has the limiting hop's top at 0.38 eV. The lowest hops that this calculation left to the potential are one from La1 to La2, of 3.88 Å along c, with its top at 0.60 eV; one from La2 to La2, of 3.79 Å along a, at 1.00 eV; one from La2 to La2, of 3.68 Å along c, at 1.01 eV. Those with no finished band include one from La1 to La2, of 5.43 Å in the ac plane, whose roughly relaxed middle lies at 2.91 eV.", "Joining hops into one network in all three directions takes 0.76 eV, by a calculation that rests partly on structures which only the potential relaxed.", "The potential's own barrier has no value, since the top of a hop that may decide the barrier changes from 0.38 to 0.60 eV between supercells of 54 and 216 atoms. Taken as they stand, its energies give 0.38 eV in this supercell. PET-OMat takes no spins as input, and learned mostly from parallel ones.", "The remaining notes are on the crystal's structure and ground state.", "The magnetic order is undecided, since the lowest states are too close to rank with confidence. DFT often gives a metal weak moments that the real one lacks, so this one's may not be real."]}, "run_times": {"this_property": ["The learned potential PET-OMat, relaxations and nudged elastic bands for a vacancy's hops, then single points of the smaller cell in MACE-MPA-0 (53 atoms, at least 4 paths, minima and saddles relaxed again with 215 atoms): 2.0 min on 16 vCPUs (Intel Xeon).", "The learned potential PET-OMat, finite-difference Hessian to precondition DFT's steps, 2 runs (53 atoms): 20 to 30 s each on 4 vCPUs (Intel Xeon).", "r²SCAN single point, 6 runs (53 atoms, 36 k-points, spin-polarised): 87 s to 30 min each on 16 vCPUs (Intel Xeon), summing to 86 min.", "Together these used 23 vCPU-hours."]}}